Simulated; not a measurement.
{"material": "amorphous Zr₅₈Ta₃₀Si₁₂ oxide", "nominal_atomic_percent": {"O": 68.25, "Si": 3.81, "Ta": 9.52, "Zr": 18.41}, "how_its_cells_were_made": "The learned potential PET-MAD-S 1.6 cooled 6 melts of about 104 atoms (starting temperature 4000 to 4500 K) at 88 to 99 K/ps, with its pressure corrected to DFT's, to 45% of their starting temperature, and then to 300 K in a few ps. VASP, in r²SCAN+rVV10 without spin, then relaxed each glass's atoms and volume at 0 K. Springs kept the hot anions from pairing. So fast a quench leaves more disorder than a real glass has, and the composition may really crystallise or unmix.", "cells": 6, "density": {"method": "The volume that VASP's r²SCAN+rVV10 gave after the learned potential's quench.", "known_error": "It was 4% from the measured density (root mean square) in 45 oxide glasses and dense films.", "g_per_cm3": 6.07}, "thermal_conductivity": {"method": "Calculated by the harmonic theory of Allen and Feldman, in r²SCAN+rVV10 without spin, by our plane-wave PAW DFT code. That relaxed each cell's atoms again at its volume, to 0.003 eV/Å, and found its force constants by perturbation theory, at 500 eV and Γ. They were interpolated to 4×4×4 wavevectors, with the long-ranged forces of the Born charges. A mode's diffusivity sums its couplings to the others by the heat flux, and we gave that sum's delta function a Gaussian's standard deviation of 1.1 meV, which is four spacings of the lower half of the modes. The modes have Bose–Einstein statistics, and the structure is frozen at every temperature. Anharmonicity, the long free paths of sound waves, any electrons' heat and a film's interfaces are left out.", "known_error": "It usually reads low, and it failed its check on films. For about 55 bulk oxide glasses at room temperature, it gave a median 0.8 of the measured value, and 0.65 to 1.1 for eight in ten. About a quarter of those were measured as diffusivities, which we multiplied by our own heat capacities. For 19 oxide and nitride films the median was 0.8 too, but that range was 0.5 to 1.6, and it predicted the changes between one laboratory's films no better than assuming none. In–Zn and In–Ga–Zn oxides read 0.45 to 0.75, and no oxide of Hf or Zr could be checked. Other temperatures are nearly unchecked, and the cold values can be much lower still, as Si₃N₄'s was at 100 K.", "numerical_tests": "In tests on three to fourteen oxide cells each, other k-points, a higher cutoff or HSE06 moved the value at 300 K by under 2%. Twice the atoms moved Al₂O₃'s by 2%, and SiO₂'s by −1 ± 8%. VASP's force constants, with our own sum, agreed within 3% in two cells.", "cautions": ["Some of these results are doubtful; see the notes after them."], "at_300_k_w_per_m_k": 0.875, "its_standard_error_over_the_cells": 0.007, "by_cell_at_300_k_w_per_m_k": {"1": 0.892, "2": 0.85, "3": 0.876, "4": 0.862, "5": 0.897, "6": 0.872}, "thermal_diffusivity_at_300_k_mm2_per_s": 0.366, "by_temperature_w_per_m_k": {"100 K": 0.423, "150 K": 0.593, "200 K": 0.718, "250 K": 0.809, "300 K": 0.875, "400 K": 0.959, "500 K": 1.01, "600 K": 1.04}, "notes_on_the_results": {"cautions": ["In cells 1, 2, 3, 4 and 5, some interpolated modes away from Γ are imaginary, and are left out.", "In cell 4, halving or doubling the Gaussian changes the value at 100 K by 12%."]}}, "minimum_thermal_conductivity": {"method": "Cahill and Pohl's formula, for comparison, with the speeds of sound from Voigt's averages of VASP's r²SCAN+rVV10 elastic constants. For those a learned potential proposed how the ions follow a strain.", "known_error": "For about 75 oxides and nitrides, the value at 300 K was a median 1.0 times the measured one, and 0.7 to 1.6 for eight in ten. Such cells' Young's moduli average about a fifth under the measured ones, so the speeds are probably a tenth low.", "longitudinal_and_transverse_speeds_km_per_s": [5.07, 2.79], "at_300_k_w_per_m_k": 0.97, "at_high_temperature_w_per_m_k": 1.1}, "thermodynamics": {"method": "Our harmonic sums over the same r²SCAN+rVV10 modes of our DFT code, at constant volume.", "known_error": "They weren't checked against measurements. They leave out anharmonicity, expansion, the glass transition and the configurational entropy.", "heat_capacity_j_per_g_k": {"100 K": 0.154, "150 K": 0.239, "200 K": 0.306, "250 K": 0.356, "300 K": 0.394, "400 K": 0.443, "500 K": 0.472, "600 K": 0.49}, "vibrational_entropy_at_300_k_j_per_k_and_mole_of_atoms": 18.4, "zero_point_energy_mev_per_atom": 73.8}, "vibrations": {"method": "Our sums over the same harmonic r²SCAN+rVV10 modes and Allen–Feldman diffusivities of our DFT code, with the cells pooled. A participation ratio is 1 where all atoms share a mode's energy equally.", "known_error": "They weren't checked against measurements. In four cells of various glasses, VASP's wavenumbers agreed within about 5 cm⁻¹ (root mean square). So small a cell describes the lowest band poorly, and overstates a localised mode's participation ratio.", "columns": ["per cent of the modes", "their mean diffusivity in mm²/s", "per cent of the conductivity at 300 K", "their mean participation ratio at Γ", "per cent of the infrared intensity at Γ, by the Born charges of every cell"], "by_wavenumber_per_cm": {"0 to 100": [7.3, 0.682, 18.6, 0.23, 0.9], "100 to 200": [16.9, 0.416, 25.2, 0.35, 4.1], "200 to 300": [17.2, 0.346, 19.8, 0.41, 13.7], "300 to 400": [14.8, 0.299, 13.2, 0.4, 20.2], "400 to 500": [13.1, 0.286, 9.7, 0.34, 19.7], "500 to 600": [10.7, 0.274, 6.3, 0.29, 14.5], "600 to 700": [7.1, 0.298, 3.8, 0.23, 9.7], "700 to 800": [5.0, 0.303, 2.2, 0.21, 5.7], "800 to 900": [4.1, 0.213, 1.0, 0.12, 5.3], "900 to 1000": [2.6, 0.097, 0.2, 0.08, 3.6], "1000 to 1100": [1.0, 0.096, 0.1, 0.04, 2.3], "1100 to 1200": [0.2, 0.041, 0.0, 0.02, 0.4]}}, "dielectric_response": {"method": "Perturbation theory in r²SCAN+rVV10 by our DFT code, on a shifted 2×2×2 mesh, with the ions' part from the harmonic modes at Γ. One soft mode can dominate that part in a cell, so these are medians over every cell.", "known_error": "These weren't themselves checked against measurements. In 356 oxide cells both constants were a median 2% above those of a method in VASP, whose static constant erred by about 25% against measured oxides. That one was 1.6 to 1.8 times too high for five of nine films with much La or Zr, and only 0.4 to 0.6 of the four highest measured constants, those of Nb₂O₅, SrTa₂O₆, LaLuO₃ and a bismuth borate.", "electronic_dielectric_constant": 4.37, "static_dielectric_constant": 21.8, "mean_born_charges_e": {"O": -2.44, "Si": 3.71, "Ta": 5.87, "Zr": 5.24}}, "run_times": ["r²SCAN+rVV10 relaxation, perturbation theory with a field and Allen–Feldman sums in our DFT code, 6 runs (101 to 104 atoms): 532 to 644 s each on 16 vCPUs (AMD EPYC)."]}